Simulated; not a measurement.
{"material": "β-Al₁.₂₅In₀.₅Ga₀.₂₅O₃/β-AlGaO₃ on β-Ga₂O₃(001)", "family": "junctions of β-Ga₂O₃'s alloys", "design": {"substrate": "beta-Ga2O3", "face": "001", "first": "beta-Al1.25In0.5Ga0.25O3", "second": "beta-AlGaO3"}, "junction": "β-Al₁.₂₅In₀.₅Ga₀.₂₅O₃/β-AlGaO₃ on β-Ga₂O₃(001)", "structure": "β-gallia", "substrate": "β-Ga₂O₃", "face": "(001)", "method": {"program": "dft", "version": "0.2.0 for most permittivities and relaxations of superlattices", "settings": "PAW at 520 eV. Each layer is relaxed in r²SCAN as a strained bulk crystal. Its band edges are those of a dielectric-dependent hybrid, which is PBE0 with its share of exact exchange set once to the inverse of the layer's electronic permittivity in r²SCAN. r²SCAN adds the shifts from a finer k-mesh and from spin–orbit coupling. The potentials at the atoms of an r²SCAN superlattice line up the two layers, whose middles are held while the interfaces relax, and the barriers are the mean of its two interfaces'."}, "check_against_measurements": {"summary": "The barrier for electrons was compared with 10 measured junctions of β-(Al,Ga)₂O₃ on β-Ga₂O₃ (Bhuiyan et al., 2020, 2021 and 2023; Wakabayashi et al., 2018), each a valence offset from photoemission plus measured gaps, with up to 52% Al, which was rounded to eighths. Its mean error was 0.07 eV in a value and 0.12 eV in a change between two junctions, but nine of the ten come from one laboratory and are uncertain by 0.15 to 0.2 eV, and four are on (100), which isn't offered here since its calculated value depends by up to 0.2 eV on where the alloy's cell is cut. The barrier for holes, on which the type of alignment rests, failed its check, and the face's effect, alloys with In or more Al, other substrates and the gaps are unchecked.", "properties": {"barrier for electrons": {"bar": "met", "least_change_taken_as_resolved": "0.2 eV"}}, "failed": {"barrier for holes": "an error in a change of 0.133 eV, against a bar of 0.06 and 0.125 for predicting no change"}}, "warnings": "An alloy is one small ordered cell, the interfaces are undoped, and the atoms don't vibrate. Whether a layer could be grown, or would relax its strain, separate or take another structure, is untested.", "definitions": "The barrier for electrons is the second layer's conduction edge less the first's, and that for holes is the first's valence edge less the second's. Of the four methods, the last is the result, and the only one that the check against measurements speaks of. The substrate only sets the lattice in the plane. Strain is positive under tension, against a lattice that in an alloy is interpolated linearly between calculated ones.", "barriers_from_the_first_layer_into_the_second_eV": {"r²SCAN": {"electrons": 0.388, "holes": 0.032}, "HSE06": {"electrons": 0.44, "holes": 0.029}, "dielectric-dependent hybrid": {"electrons": 0.445, "holes": 0.004}, "that hybrid with spin–orbit coupling": {"electrons": 0.444, "holes": 0.003}}, "calculated_alignment": "between straddling and staggered, as one barrier is under 0.1 eV", "layers": [{"material": "β-Al₁.₂₅In₀.₅Ga₀.₂₅O₃", "is_an_ordered_model_of_an_alloy": true, "strains_along_the_cell_vectors_in_the_plane_percent": [-0.69, -0.43], "principal_strains_in_the_plane_percent": [-0.69, -0.43], "strain_along_the_growth_percent": 0.92, "mean_bonds_A": {"In–O": 2.135, "Al–O": 1.969, "Al–O in tetrahedra": 1.781, "Ga–O in tetrahedra": 1.822}, "electronic_permittivity_r2scan": 3.32, "share_of_exact_exchange": 0.301, "orbitals_of_the_edges_r2scan": {"valence": {"O 2p": 0.969, "Al 3p": 0.018}, "conduction": {"O 2s": 0.272, "O 2p": 0.116, "In 5s": 0.272, "In 5p": 0.021, "Al 3s": 0.169, "Al 3p": 0.009, "Ga 4s": 0.139}}, "gap_eV": {"r²SCAN": 3.283, "HSE06": 4.355, "dielectric-dependent hybrid": 5.596, "that hybrid with spin–orbit coupling": 5.597}, "structure_before_relaxing_A": {"symbols": ["O", "O", "O", "O", "O", "O", "O", "O", "O", "O", "O", "O", "In", "Al", "In", "Al", "Al", "Al", "Al", "Ga"], "cell": [[12.254, 0.0, 0.0], [0.0, 3.039, 0.0], [-1.306911, 0.0, 5.666721]], "positions": [[1.87815, 0.0, 0.623339], [8.00515, 1.5195, 0.623339], [5.742108, 0.0, 1.456347], [11.869108, 1.5195, 1.456347], [9.562938, 0.0, 2.476357], [3.435938, 1.5195, 2.476357], [1.384151, 0.0, 3.190364], [7.511151, 1.5195, 3.190364], [5.204981, 0.0, 4.210374], [-0.922019, 1.5195, 4.210374], [9.068939, 0.0, 5.043382], [2.941939, 1.5195, 5.043382], [7.67727, 0.0, 1.77935], [1.55027, 1.5195, 1.77935], [3.269819, 0.0, 3.887371], [9.396819, 1.5195, 3.887371], [10.883223, 0.0, 1.161678], [4.756223, 1.5195, 1.161678], [0.063865, 0.0, 4.505043], [6.190865, 1.5195, 4.505043]]}, "structure_after_relaxing_A": {"symbols": ["O", "O", "O", "O", "O", "O", "O", "O", "O", "O", "O", "O", "In", "Al", "In", "Al", "Al", "Al", "Al", "Ga"], "cell": [[12.254, 0.0, 0.0], [0.0, 3.039, 0.0], [-1.25733, 0.0, 5.699802]], "positions": [[1.678451, -0.0, 0.550338], [8.138955, 1.5195, 0.585813], [5.563626, 0.0, 1.431339], [11.833098, 1.5195, 1.427798], [9.790646, -0.0, 2.593938], [3.294132, 1.5195, 2.249157], [1.210639, -0.0, 3.105833], [7.735974, 1.5195, 3.429571], [5.360716, 0.0, 4.21446], [-0.826198, 1.5195, 4.266295], [9.326272, -0.0, 5.14044], [2.916772, 1.5195, 5.178685], [7.698885, -0.0, 1.913306], [1.407946, 1.5195, 1.674383], [3.253232, 0.0, 3.8092], [9.605943, 1.5195, 4.008226], [10.952068, -0.0, 1.193914], [4.674655, 1.5195, 1.132131], [0.041026, -0.0, 4.501493], [6.309859, 1.5195, 4.591696]]}}, {"material": "β-AlGaO₃", "is_an_ordered_model_of_an_alloy": true, "strains_along_the_cell_vectors_in_the_plane_percent": [1.85, 2.19], "principal_strains_in_the_plane_percent": [1.85, 2.19], "strain_along_the_growth_percent": -1.2, "mean_bonds_A": {"Al–O": 1.953, "Ga–O in tetrahedra": 1.854}, "electronic_permittivity_r2scan": 3.37, "share_of_exact_exchange": 0.297, "orbitals_of_the_edges_r2scan": {"valence": {"O 2p": 0.987, "Ga 3d": 0.01}, "conduction": {"O 2s": 0.306, "O 2p": 0.055, "Al 3s": 0.208, "Ga 4s": 0.427}}, "gap_eV": {"r²SCAN": 3.703, "HSE06": 4.825, "dielectric-dependent hybrid": 6.044, "that hybrid with spin–orbit coupling": 6.044}, "structure_before_relaxing_A": {"symbols": ["O", "O", "O", "O", "O", "O", "O", "O", "O", "O", "O", "O", "Al", "Al", "Al", "Al", "Ga", "Ga", "Ga", "Ga"], "cell": [[12.254, 0.0, 0.0], [0.0, 3.039, 0.0], [-1.359069, 0.0, 5.479847]], "positions": [[1.872412, 0.0, 0.602783], [7.999412, 1.5195, 0.602783], [5.728703, 0.0, 1.408321], [11.855703, 1.5195, 1.408321], [9.540145, 0.0, 2.394693], [3.413145, 1.5195, 2.394693], [1.354786, 0.0, 3.085154], [7.481786, 1.5195, 3.085154], [5.166228, 0.0, 4.071526], [-0.960772, 1.5195, 4.071526], [9.022519, 0.0, 4.877064], [2.895519, 1.5195, 4.877064], [7.660892, 0.0, 1.720672], [1.533892, 1.5195, 1.720672], [3.234039, 0.0, 3.759175], [9.361039, 1.5195, 3.759175], [10.872531, 0.0, 1.123369], [4.745531, 1.5195, 1.123369], [0.0224, 0.0, 4.356478], [6.1494, 1.5195, 4.356478]]}, "structure_after_relaxing_A": {"symbols": ["O", "O", "O", "O", "O", "O", "O", "O", "O", "O", "O", "O", "Al", "Al", "Al", "Al", "Ga", "Ga", "Ga", "Ga"], "cell": [[12.254, 0.0, 0.0], [0.0, 3.039, 0.0], [-1.439284, 0.0, 5.479322]], "positions": [[1.796307, -0.0, 0.633096], [7.923307, 1.5195, 0.633096], [5.776248, -0.0, 1.439448], [11.903248, 1.5195, 1.439448], [9.463234, 0.0, 2.381078], [3.336234, 1.5195, 2.381078], [1.351483, -0.0, 3.098244], [7.478483, 1.5195, 3.098244], [5.038468, -0.0, 4.039874], [-1.088532, 1.5195, 4.039874], [9.01841, 0.0, 4.846226], [2.89141, 1.5195, 4.846226], [7.634538, -0.0, 1.730602], [1.507538, 1.5195, 1.730602], [3.180178, 0.0, 3.74872], [9.307178, 1.5195, 3.74872], [10.885902, -0.0, 1.147825], [4.758902, 1.5195, 1.147825], [-0.071186, 0.0, 4.331497], [6.055814, 1.5195, 4.331497]]}}], "superlattice": {"thicknesses_A": {"β-Al₁.₂₅In₀.₅Ga₀.₂₅O₃": 14.2, "β-AlGaO₃": 13.7}, "atoms_held": [1, 4, 7, 10, 13, 16, 19, 21, 23, 25, 26, 28, 31, 34, 37, 39, 41, 44, 46, 48, 51, 53, 54, 56, 58, 60, 63, 66, 69, 72, 75, 78, 80, 82, 85, 88, 91, 93, 95, 98], "structure_before_relaxing_A": {"symbols": ["O", "O", "O", "O", "O", "O", "O", "O", "O", "O", "O", "O", "O", "O", "O", "O", "O", "O", "O", "O", "O", "O", "O", "O", "O", "O", "O", "O", "O", "O", "In", "In", "In", "Al", "Al", "Al", "In", "In", "Al", "Al", "Al", "Al", "Al", "Al", "Al", "Al", "Al", "Al", "Ga", "Ga", "O", "O", "O", "O", "O", "O", "O", "O", "O", "O", "O", "O", "O", "O", "O", "O", "O", "O", "O", "O", "O", "O", "O", "O", "O", "O", "O", "O", "O", "O", "Al", "Al", "Al", "Al", "Al", "Al", "Al", "Al", "Al", "Al", "Ga", "Ga", "Ga", "Ga", "Ga", "Ga", "Ga", "Ga", "Ga", "Ga"], "cell": [[12.254, 0.0, 0.0], [0.0, 3.039, 0.0], [5.512465, 0.0, 27.94781]], "positions": [[1.678451, 0.0, 0.550338], [12.675121, 0.0, 6.25014], [11.417791, 0.0, 11.949942], [8.138955, 1.5195, 0.585813], [6.881625, 1.5195, 6.285615], [5.624295, 1.5195, 11.985417], [5.563626, 0.0, 1.431339], [4.306296, 0.0, 7.131141], [3.048966, 0.0, 12.830943], [11.833098, 1.5195, 1.427798], [10.575768, 1.5195, 7.1276], [9.318438, 1.5195, 12.827402], [9.790646, 0.0, 2.593938], [8.533316, 0.0, 8.29374], [7.275986, 0.0, 13.993542], [3.294132, 1.5195, 2.249157], [2.036802, 1.5195, 7.948959], [13.033472, 1.5195, 13.648761], [1.210639, 0.0, 3.105833], [12.207309, 0.0, 8.805635], [7.735974, 1.5195, 3.429571], [6.478644, 1.5195, 9.129373], [5.360716, 0.0, 4.21446], [4.103386, 0.0, 9.914262], [11.427802, 1.5195, 4.266295], [10.170472, 1.5195, 9.966097], [9.326272, 0.0, 5.14044], [8.068942, 0.0, 10.840242], [2.916772, 1.5195, 5.178685], [13.913442, 1.5195, 10.878487], [7.698885, 0.0, 1.913306], [6.441555, 0.0, 7.613108], [5.184225, 0.0, 13.31291], [1.407946, 1.5195, 1.674383], [12.404616, 1.5195, 7.374185], [11.147286, 1.5195, 13.073987], [3.253232, 0.0, 3.8092], [1.995902, 0.0, 9.509002], [9.605943, 1.5195, 4.008226], [8.348613, 1.5195, 9.708028], [10.952068, 0.0, 1.193914], [9.694738, 0.0, 6.893716], [8.437408, 0.0, 12.593518], [4.674655, 1.5195, 1.132131], [3.417325, 1.5195, 6.831933], [14.413995, 1.5195, 12.531735], [12.295026, 0.0, 4.501493], [11.037696, 0.0, 10.201295], [6.309859, 1.5195, 4.591696], [5.052529, 1.5195, 10.291498], [10.18734, 0.0, 17.622262], [8.748056, 0.0, 23.101584], [4.06034, 1.5195, 17.622262], [14.875056, 1.5195, 23.101584], [14.167281, 0.0, 18.428614], [12.727997, 0.0, 23.907936], [8.040281, 1.5195, 18.428614], [6.600997, 1.5195, 23.907936], [5.600267, 0.0, 19.370244], [16.414983, 0.0, 24.849566], [11.727267, 1.5195, 19.370244], [10.287983, 1.5195, 24.849566], [11.1818, 0.0, 14.608088], [9.742516, 0.0, 20.08741], [8.303232, 0.0, 25.566732], [5.0548, 1.5195, 14.608088], [15.869516, 1.5195, 20.08741], [14.430232, 1.5195, 25.566732], [14.868785, 0.0, 15.549718], [13.429501, 0.0, 21.02904], [11.990217, 0.0, 26.508362], [8.741785, 1.5195, 15.549718], [7.302501, 1.5195, 21.02904], [5.863217, 1.5195, 26.508362], [6.594727, 0.0, 16.35607], [5.155443, 0.0, 21.835392], [15.970159, 0.0, 27.314714], [12.721727, 1.5195, 16.35607], [11.282443, 1.5195, 21.835392], [9.843159, 1.5195, 27.314714], [3.771571, 0.0, 18.719768], [14.586287, 0.0, 24.19909], [9.898571, 1.5195, 18.719768], [8.459287, 1.5195, 24.19909], [13.010495, 0.0, 15.258564], [11.571211, 0.0, 20.737886], [10.131927, 0.0, 26.217208], [6.883495, 1.5195, 15.258564], [5.444211, 1.5195, 20.737886], [16.258927, 1.5195, 26.217208], [7.022935, 0.0, 18.136991], [5.583651, 0.0, 23.616313], [13.149935, 1.5195, 18.136991], [11.710651, 1.5195, 23.616313], [9.759131, 0.0, 15.841341], [8.319847, 0.0, 21.320663], [6.880563, 0.0, 26.799985], [3.632131, 1.5195, 15.841341], [14.446847, 1.5195, 21.320663], [13.007563, 1.5195, 26.799985]]}, "structure_after_relaxing_A": {"symbols": ["O", "O", "O", "O", "O", "O", "O", "O", "O", "O", "O", "O", "O", "O", "O", "O", "O", "O", "O", "O", "O", "O", "O", "O", "O", "O", "O", "O", "O", "O", "In", "In", "In", "Al", "Al", "Al", "In", "In", "Al", "Al", "Al", "Al", "Al", "Al", "Al", "Al", "Al", "Al", "Ga", "Ga", "O", "O", "O", "O", "O", "O", "O", "O", "O", "O", "O", "O", "O", "O", "O", "O", "O", "O", "O", "O", "O", "O", "O", "O", "O", "O", "O", "O", "O", "O", "Al", "Al", "Al", "Al", "Al", "Al", "Al", "Al", "Al", "Al", "Ga", "Ga", "Ga", "Ga", "Ga", "Ga", "Ga", "Ga", "Ga", "Ga"], "cell": [[12.254, 0.0, 0.0], [0.0, 3.039, 0.0], [5.512465, 0.0, 27.94781]], "positions": [[1.724165, 0.0, 0.651856], [12.675121, 0.0, 6.25014], [11.461673, 0.0, 11.959809], [8.061372, 1.5195, 0.495781], [6.881625, 1.5195, 6.285615], [5.619867, 1.5195, 11.963621], [5.526763, 0.0, 1.437807], [4.306296, 0.0, 7.131141], [2.995283, 0.0, 12.763597], [11.841799, 1.5195, 1.425127], [10.575768, 1.5195, 7.1276], [9.357985, 1.5195, 12.864609], [9.772546, 0.0, 2.577459], [8.533316, 0.0, 8.29374], [7.201722, 0.0, 13.912139], [3.304841, 1.5195, 2.252594], [2.036802, 1.5195, 7.948959], [13.062354, 1.5195, 13.786362], [1.21871, 0.0, 3.129745], [12.207309, 0.0, 8.805635], [7.721279, 1.5195, 3.396922], [6.478644, 1.5195, 9.129373], [5.362874, 0.0, 4.238172], [4.103386, 0.0, 9.914262], [11.422328, 1.5195, 4.25242], [10.170472, 1.5195, 9.966097], [9.326272, 0.0, 5.14044], [8.086021, 0.0, 10.843622], [2.916772, 1.5195, 5.178685], [13.855677, 1.5195, 10.877372], [7.680744, 0.0, 1.847161], [6.441555, 0.0, 7.613108], [5.089366, 0.0, 13.254402], [1.411582, 1.5195, 1.74955], [12.404616, 1.5195, 7.374185], [11.219747, 1.5195, 13.094864], [3.283381, 0.0, 3.80998], [1.995902, 0.0, 9.509002], [9.586122, 1.5195, 3.996449], [8.348613, 1.5195, 9.708028], [10.947744, 0.0, 1.202713], [9.694738, 0.0, 6.893716], [8.453069, 0.0, 12.587661], [4.665188, 1.5195, 1.084641], [3.417325, 1.5195, 6.831933], [14.346111, 1.5195, 12.5452], [12.295026, 0.0, 4.501493], [11.049203, 0.0, 10.204813], [6.309859, 1.5195, 4.591696], [5.047311, 1.5195, 10.277683], [10.213907, 0.0, 17.62783], [8.748056, 0.0, 23.101584], [4.036281, 1.5195, 17.629426], [14.875056, 1.5195, 23.101584], [14.167281, 0.0, 18.428614], [12.7347, 0.0, 23.921842], [8.040281, 1.5195, 18.428614], [6.603669, 1.5195, 23.89431], [5.600267, 0.0, 19.370244], [16.423668, 0.0, 24.871458], [11.727267, 1.5195, 19.370244], [10.282065, 1.5195, 24.844587], [11.127498, 0.0, 14.511404], [9.742516, 0.0, 20.08741], [8.294861, 0.0, 25.567618], [5.041879, 1.5195, 14.771784], [15.869516, 1.5195, 20.08741], [14.451567, 1.5195, 25.569411], [14.816484, 0.0, 15.478487], [13.429501, 0.0, 21.02904], [11.959894, 0.0, 26.505855], [8.808766, 1.5195, 15.581157], [7.302501, 1.5195, 21.02904], [5.874138, 1.5195, 26.493739], [6.66326, 0.0, 16.356638], [5.155443, 0.0, 21.835392], [16.033492, 0.0, 27.412811], [12.697798, 1.5195, 16.30483], [11.282443, 1.5195, 21.835392], [9.826659, 1.5195, 27.319663], [3.771571, 0.0, 18.719768], [14.615359, 0.0, 24.204087], [9.898571, 1.5195, 18.719768], [8.452316, 1.5195, 24.195301], [12.93199, 0.0, 15.163482], [11.571211, 0.0, 20.737886], [10.106407, 0.0, 26.210789], [6.986364, 1.5195, 15.272461], [5.444211, 1.5195, 20.737886], [16.267756, 1.5195, 26.289114], [7.031372, 0.0, 18.141776], [5.583651, 0.0, 23.616313], [13.131785, 1.5195, 18.107584], [11.710651, 1.5195, 23.616313], [9.8012, 0.0, 15.839406], [8.319847, 0.0, 21.320663], [6.870285, 0.0, 26.806431], [3.537222, 1.5195, 15.885265], [14.446847, 1.5195, 21.320663], [12.988337, 1.5195, 26.725915]]}}, "run_times": ["r²SCAN relaxation of a strained layer in the DFT code (20 atoms): 49 s on 16 vCPUs (Intel Xeon).", "r²SCAN bands and permittivity of a strained layer in the DFT code (20 atoms): 275 s on 16 vCPUs (Intel Xeon).", "r²SCAN, HSE06, dielectric-dependent hybrid and spin–orbit levels of a strained layer in the DFT code (20 atoms): 227 s on 16 vCPUs (Intel Xeon).", "r²SCAN relaxation of a strained layer in the DFT code (20 atoms): 17 s on 16 vCPUs (AMD EPYC).", "r²SCAN bands and permittivity of a strained layer in the DFT code (20 atoms): 202 s on 16 vCPUs (AMD EPYC).", "r²SCAN, HSE06, dielectric-dependent hybrid and spin–orbit levels of a strained layer in the DFT code (20 atoms): 48 s on 16 vCPUs (AMD EPYC).", "r²SCAN relaxation of the superlattice (100 atoms): 63 s on 16 vCPUs (AMD EPYC)."]}